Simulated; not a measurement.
{"material": "amorphous Al₂O₃", "defect": "P in place of Al", "method": "These results are calculated by density functional theory, in the hybrid HSE06 unless a key names another functional. The film is modelled by 6 periodic cells, with no surface, which were chosen from 8 for a low energy and a wide gap. First the learned potential PET-MAD-S 1.6 quenched them from the melt at about 60 K/ps, with springs to keep hot anions from pairing. r²SCAN then aged each by keeping whichever of over 100 local disturbances lowered it, and r²SCAN+rVV10 relaxed it to zero stress. Plain r²SCAN then relaxed its atoms once more. Each site is a random Al atom of a cell. The film only relaxes about the defect, and isn't melted or annealed with it, so an impurity that was there during growth may be bonded otherwise. Our plane-wave PAW DFT code relaxed each charge at fixed volume and spin, first in r²SCAN (500 eV) from distorted starts and from the neighbouring charges' structures, and then in HSE06 (450 eV) from the best of those, at the k-point (¼, ¼, ¼), with Γ too for the band edges. Spin–orbit coupling and zero-point motion are left out. Charged cells have Kumagai and Oba's correction, and vertical levels that of Gake et al., both in our own code, with the film's dielectric constants from perturbation theory in r²SCAN, at Γ in one to three of its cells.", "known_error": "In our tests, mostly on vacancies, H and main-group guests in oxides and nitrides, a site's thermodynamic level in HSE06 moved by 0.05 eV in VASP at the same structures (root mean square), by 0.2 in a cell four times as large, and by 0.2 with 60% more starts, which moved a mean of six sites by 0.1. Most hardly moved, and a few by 1 eV or more. Those starts moved HSE06's vertical levels by 0.4 eV, and formation energies in both HSE06 and r²SCAN by 0.2, apart from two sites in Si₃N₄. Where we compared them, HSE06's gaps of such cells lay from about 1.5 eV under measured ones (SiO₂ and AlN) to about 1 over (Nb₂O₅), so whether a level near an edge is in a real film's gap isn't settled.", "check_against_measurements": "In HSE06, eleven vertical levels in amorphous oxides were 0.9 eV from measured absorption, photoemission and detrapping energies (root mean square), which misses our bar of 0.6, though an absorption also has the attraction that these leave out. The error in a change was 1.2 eV, against 2.1 for predicting none. HSE06's thermodynamic levels in two silicate glasses failed against redox potentials in melts: under 80% of pairs were in order, and changes were worse than predicting none. A melt compensates each charge and these cells don't, and the errors follow the defect's charge, by about 1 eV for each unit.", "definitions": "A level is the Fermi level at which two relaxed charges are equal in energy, whatever barrier lies between them. A vertical level keeps the atoms of its first charge, and has no attraction between electron and hole. Each method's edges are its own highest filled and lowest empty levels of the same cell with nothing added. They can be tail states, and they and the film's own traps can lie on the miscoordinated atoms that a fast quench leaves. U is the level at which a charge gains an electron less that at which it loses one. It is given only at sites where every carrier is on or beside the defect, and the spin on the P changes in both steps with no bond between anions made or broken, so its mean needn't be the difference of the mean levels. A carrier counts as spread if under about half of it lies in a sphere of 15 atoms' volume. So small a cell can't hold a shallow, hydrogen-like state. A state with no unpaired electron is spin-restricted. Each method has its own state of each charge, which is the lowest that it found, except that one with a spread carrier has to be 0.7 eV lower to count, and one with a carrier trapped elsewhere 0.5 eV. Charges that weren't tried can be lower, as the film itself can trap further carriers. A bond is any contact within 0.45 Å of the covalent radii's sum that no third atom bridges at over 80°. Formation energies have the Fermi level at the method's own valence edge, and exchange atoms with black P and fcc Al. They leave out what the glass itself gained, where undoing the defect shows a gain. If the P held all the change, its formal valence would be the charge plus 3. An atom's spin or share is that in its Voronoi cell.", "charges_tried": ["+2", "+1", "0", "−1"], "site": "6 of 6", "place_angstrom": [8.01, 4.48, 5.14], "bonds_of_the_Al_that_was_there_in_r2scan": "O at 1.78, O at 1.86, O at 1.88, O at 1.88, O at 1.91 Å", "the_host_cells_atoms_by_number_of_bonds_in_r2scan": {"Al": {"4": 23, "5": 18, "6": 3}, "O": {"2": 2, "3": 60, "4": 4}}, "structure_before_relaxing_made_from_the_r2scan_host": {"lattice_angstrom": [[10.379, -0.126, -0.168], [-0.122, 10.994, 0.298], [-0.164, 0.294, 10.325]], "positions_angstrom": {"Al1": [9.37, 5.5, 9.98], "Al2": [4.65, 4.14, 8.92], "Al3": [6.24, 9.67, 0.53], "Al4": [5.31, 1.0, 8.33], "Al5": [2.15, 4.43, 6.67], "Al6": [9.16, 10.41, 7.39], "Al7": [10.15, 7.38, 1.06], "Al8": [6.72, 7.25, 6.27], "Al9": [5.57, 5.66, 3.26], "Al10": [0.75, 8.6, 6.04], "Al11": [1.83, 10.7, 7.97], "Al12": [3.55, 9.36, 9.43], "Al13": [1.16, 7.33, 8.89], "Al14": [2.05, 1.73, 5.33], "Al15": [7.47, 1.43, 6.8], "Al16": [10.28, 11.08, 3.56], "Al17": [8.65, 8.2, 3.78], "Al18": [3.04, 5.98, 4.01], "Al19": [3.95, 3.55, 1.84], "Al20": [4.0, 6.62, 7.93], "Al21": [2.92, 0.42, 2.65], "Al22": [7.67, 2.97, 0.29], "Al23": [0.22, 1.63, 0.87], "Al24": [8.55, 0.62, 9.44], "Al25": [1.61, 8.7, 3.57], "Al26": [1.1, 4.72, 2.21], "Al27": [7.91, 8.29, 9.04], "Al28": [9.87, 2.8, 3.22], "Al29": [7.86, 5.78, 2.03], "Al30": [0.35, 6.05, 4.68], "Al31": [4.38, 8.55, 2.34], "Al32": [7.7, 0.39, 2.15], "Al33": [0.78, 10.07, 10.88], "Al34": [10.03, 5.36, 7.37], "Al35": [4.69, 3.72, 5.64], "Al36": [6.99, 10.04, 4.84], "Al37": [2.98, 2.4, 10.17], "Al38": [3.97, 9.02, 6.15], "Al39": [5.11, 0.81, 4.88], "Al40": [5.52, 6.89, 0.17], "Al41": [7.06, 4.31, 7.69], "Al42": [6.58, 2.65, 3.2], "Al43": [0.52, 2.28, 8.1], "O44": [4.55, 5.19, 4.71], "O45": [7.18, 8.22, 4.81], "O46": [6.41, 8.48, 9.95], "O47": [0.77, 9.97, 4.61], "O48": [6.97, 5.53, 6.29], "O49": [1.69, 1.3, 7.05], "O50": [0.57, 3.09, 1.83], "O51": [8.92, 2.34, 10.09], "O52": [8.6, 4.95, 8.4], "O53": [5.81, 9.51, 2.21], "O54": [10.44, 4.52, 3.46], "O55": [5.61, 1.06, 6.58], "O56": [8.2, 3.13, 3.87], "O57": [7.76, 3.13, 6.46], "O58": [5.17, 9.98, 5.28], "O59": [2.89, 7.78, 8.69], "O60": [2.81, 4.63, 2.67], "O61": [3.76, 3.77, 0.11], "O62": [8.71, 7.18, 10.12], "O63": [7.9, 10.87, 6.22], "O64": [0.64, 3.85, 7.33], "O65": [8.39, 4.48, 0.94], "O66": [7.63, 10.67, 0.83], "O67": [3.2, 5.08, 7.87], "O68": [5.5, 3.97, 2.48], "O69": [1.29, 2.3, 9.73], "O70": [0.74, 8.18, -0.24], "O71": [4.92, 7.58, 6.72], "O72": [1.93, 5.6, 5.42], "O73": [5.42, 2.56, 4.56], "O74": [4.33, 7.06, 3.25], "O75": [9.32, 1.2, 2.35], "O76": [6.41, 3.8, 9.38], "O77": [3.05, 9.62, 2.83], "O78": [6.94, 1.99, 1.59], "O79": [3.31, 0.85, 4.36], "O80": [7.06, 1.18, 8.53], "O81": [4.19, 8.06, 0.6], "O82": [9.46, 1.14, 7.66], "O83": [2.98, 3.16, 5.77], "O84": [8.5, 10.0, 3.59], "O85": [2.47, 8.45, 5.41], "O86": [6.21, 6.28, 1.62], "O87": [0.34, 5.85, 1.19], "O88": [2.14, 10.47, 9.74], "O89": [10.05, 7.63, 4.68], "O90": [1.61, 6.89, 3.4], "O91": [10.93, 8.78, 1.91], "O92": [3.58, 1.74, 1.61], "O93": [5.32, 3.91, 7.24], "O94": [10.02, 11.2, 10.48], "O95": [4.12, 2.17, 8.88], "O96": [3.39, 10.0, 7.56], "O97": [0.5, 5.73, 9.14], "O98": [4.87, 10.58, 9.69], "O99": [1.16, 11.48, 2.37], "O100": [6.63, 0.63, 3.67], "O101": [5.1, 6.08, 9.18], "O102": [7.79, 7.94, 7.4], "O103": [0.53, 7.24, 7.24], "O104": [0.4, 9.88, 7.29], "O105": [7.31, 5.49, 3.72], "O106": [0.53, 1.77, 4.43], "O107": [8.49, 9.93, 8.92], "O108": [8.81, 7.24, 2.33], "O109": [9.52, 5.26, 5.68], "P110": [8.01, 4.48, 5.14]}}, "gap_in_hse06_ev": 5.28, "gap_in_r2scan_ev": 4.16, "levels": [{"charges": "+2/+1", "above_valence_edge_in_hse06_ev": 3.67, "below_conduction_edge_in_hse06_ev": 1.61, "above_valence_edge_in_r2scan_ev": 2.67}, {"charges": "+1/0", "above_valence_edge_in_hse06_ev": 2.6, "below_conduction_edge_in_hse06_ev": 2.68, "above_valence_edge_in_r2scan_ev": 1.81}, {"charges": "0/−1", "above_valence_edge_in_hse06_ev": 5.49, "below_conduction_edge_in_hse06_ev": -0.22, "above_valence_edge_in_r2scan_ev": 4.54, "notes_on_hse06": ["Here it lies above the conduction edge, so charge −1 is at best metastable."]}, {"charges": "+2/0", "above_valence_edge_in_hse06_ev": 3.13, "below_conduction_edge_in_hse06_ev": 2.14, "above_valence_edge_in_r2scan_ev": 2.24}], "vertical_levels": [{"from_charge": "+1", "to_charge": "+2", "above_valence_edge_in_hse06_ev": 1.36, "below_conduction_edge_in_hse06_ev": 3.91}, {"from_charge": "+1", "to_charge": "0", "above_valence_edge_in_hse06_ev": 5.44, "below_conduction_edge_in_hse06_ev": -0.16, "notes_on_hse06": ["Here it lies within the conduction band."]}, {"from_charge": "0", "to_charge": "+1", "above_valence_edge_in_hse06_ev": 0.4, "below_conduction_edge_in_hse06_ev": 4.88}, {"from_charge": "−1", "to_charge": "0", "above_valence_edge_in_hse06_ev": 2.53, "below_conduction_edge_in_hse06_ev": 2.75}], "u_by_charge_in_hse06_ev": {"+1": -1.06, "0": 2.89}, "states_in_hse06": [{"charge": "+2", "unpaired_electrons": 0, "lowest_of_the_charges_tried_at_fermi_levels": "below 3.13 eV", "formation_energy_in_r2scan_ev": 1.19, "correction_included_in_hse06_ev": 0.98, "bonds_of_the_added_P": "O at 1.57, O at 1.64, O at 1.67, O at 1.72, O at 1.73 Å", "unpaired_electrons_tried_in_either_method": [0], "starts": {"HSE06": 2, "r²SCAN": 8}, "largest_force_ev_per_angstrom": 0.058, "relaxed_positions_of_atoms_that_moved_over_0.15_angstrom": {"O48": [7.04, 5.42, 6.11], "O56": [8.17, 3.25, 4.05], "O57": [7.75, 3.24, 6.35], "O75": [9.25, 1.25, 2.5], "O102": [7.72, 7.68, 7.49], "O105": [7.37, 5.4, 3.82], "O109": [9.36, 5.08, 5.56]}}, {"charge": "+1", "unpaired_electrons": 1, "carriers": "on or beside the defect", "formation_energy_in_r2scan_ev": 3.86, "correction_included_in_hse06_ev": 0.26, "bonds_of_the_added_P": "O at 1.63, O at 1.73, O at 1.77, O at 1.78, O at 1.92 Å", "atoms_with_most_spin": [{"atom": "P110", "spin": 0.45}, {"atom": "O57", "spin": 0.11, "from_the_added_atom_angstrom": 1.9, "bonds": "Al at 1.79, Al at 1.83, P at 1.92 Å"}, {"atom": "O48", "spin": 0.11, "from_the_added_atom_angstrom": 1.7, "bonds": "P at 1.73, Al at 1.78, Al at 1.95 Å"}, {"atom": "O56", "spin": 0.1, "from_the_added_atom_angstrom": 1.8, "bonds": "P at 1.78, Al at 1.88, Al at 1.89 Å"}], "other_minima": [{"uncorrected_energy_over_this_in_hse06_ev": 0.06, "unpaired_electrons": 1}], "unpaired_electrons_tried_in_either_method": [1], "starts": {"HSE06": 2, "r²SCAN": 11}, "largest_force_ev_per_angstrom": 0.013, "relaxed_positions_of_atoms_that_moved_over_0.15_angstrom": {"O70": [0.64, 8.13, -0.35], "O89": [9.95, 7.53, 4.73], "O103": [0.48, 7.11, 7.17], "O109": [9.28, 5.05, 5.54], "P110": [7.81, 4.5, 5.11]}}, {"charge": "0", "unpaired_electrons": 0, "carriers": "on or beside the defect", "lowest_of_the_charges_tried_at_fermi_levels": "above 3.13 eV", "formation_energy_in_r2scan_ev": 5.67, "bonds_of_the_added_P": "O at 1.64, O at 1.65, O at 1.67 Å", "unpaired_electrons_tried_in_either_method": [0, 2], "starts": {"HSE06": 1, "r²SCAN": 25}, "largest_force_ev_per_angstrom": 0.01, "relaxed_positions_of_atoms_that_moved_over_0.15_angstrom": {"Al1": [9.4, 5.35, 10.05], "Al3": [6.19, 9.79, 0.41], "Al6": [8.89, 9.85, 7.39], "Al7": [10.73, 7.23, 1.49], "Al8": [6.74, 7.39, 6.55], "Al9": [5.69, 5.83, 3.21], "Al10": [0.61, 8.41, 5.91], "Al11": [1.67, 10.57, 7.79], "Al12": [3.44, 9.4, 9.3], "Al13": [1.06, 7.23, 8.81], "Al15": [7.63, 1.3, 6.91], "Al16": [10.47, 11.14, 3.63], "Al17": [8.32, 7.84, 3.72], "Al19": [4.08, 3.64, 1.85], "Al25": [1.76, 8.8, 3.54], "Al26": [1.14, 4.57, 2.23], "Al27": [7.99, 8.25, 9.26], "Al29": [7.91, 6.07, 1.58], "Al30": [0.15, 5.9, 4.72], "Al32": [7.68, 0.23, 2.22], "Al33": [0.58, 9.89, 10.63], "Al34": [9.98, 5.12, 7.42], "Al35": [4.79, 3.84, 5.62], "Al40": [5.44, 6.98, 0.06], "Al41": [7.07, 4.34, 7.9], "O45": [7.08, 8.19, 5.05], "O47": [0.62, 9.81, 4.54], "O48": [7.11, 5.82, 6.99], "O51": [8.94, 2.29, 10.23], "O52": [8.74, 4.52, 8.54], "O53": [5.72, 9.61, 2.07], "O56": [8.25, 3.1, 4.03], "O59": [2.75, 7.76, 8.62], "O62": [8.3, 6.78, 10.11], "O65": [8.45, 4.4, 1.08], "O68": [5.62, 4.06, 2.55], "O70": [0.48, 7.93, -0.24], "O71": [4.9, 7.69, 6.82], "O72": [1.84, 5.6, 5.29], "O75": [9.28, 1.07, 2.6], "O77": [3.19, 9.74, 2.95], "O81": [4.1, 8.13, 0.48], "O84": [8.14, 9.71, 3.5], "O86": [6.13, 6.31, 1.44], "O87": [0.44, 5.69, 1.16], "O88": [1.92, 10.32, 9.54], "O89": [9.83, 7.4, 4.68], "O90": [1.53, 6.97, 3.22], "O91": [11.37, 8.85, 1.75], "O96": [3.28, 9.97, 7.45], "O98": [4.75, 10.64, 9.6], "O99": [1.26, 11.59, 2.49], "O102": [7.98, 8.27, 7.49], "O103": [0.42, 7.0, 7.14], "O104": [0.26, 9.66, 7.19], "O105": [7.43, 6.2, 3.43], "O107": [8.67, 9.87, 9.13], "O108": [9.07, 7.38, 2.1], "O109": [9.29, 4.89, 5.67], "P110": [7.86, 4.15, 5.27]}}, {"charge": "−1", "unpaired_electrons": 1, "carriers": "on or beside the defect", "formation_energy_in_r2scan_ev": 10.21, "correction_included_in_hse06_ev": 0.12, "bonds_of_the_added_P": "O at 1.68, O at 1.68 Å", "atoms_with_most_spin": [{"atom": "P110", "spin": 0.58}, {"atom": "O109", "spin": 0.11, "from_the_added_atom_angstrom": 2.4, "bonds": "Al at 1.66, Al at 1.69 Å"}], "other_minima": [{"uncorrected_energy_over_this_in_hse06_ev": 0.13, "unpaired_electrons": 1}], "unpaired_electrons_tried_in_either_method": [1], "starts": {"HSE06": 2, "r²SCAN": 27}, "largest_force_ev_per_angstrom": 0.013, "relaxed_positions_of_atoms_that_moved_over_0.15_angstrom": {"Al1": [9.38, 5.36, 10.06], "Al3": [6.19, 9.82, 0.37], "Al6": [8.94, 9.88, 7.38], "Al7": [10.78, 7.24, 1.45], "Al8": [6.77, 7.39, 6.56], "Al9": [5.71, 5.86, 3.19], "Al10": [0.73, 8.57, 5.8], "Al11": [1.69, 10.52, 7.73], "Al12": [3.43, 9.4, 9.33], "Al15": [7.62, 1.31, 6.88], "Al16": [10.44, 11.22, 3.62], "Al17": [8.38, 7.84, 3.72], "Al18": [3.05, 6.13, 3.89], "Al19": [4.05, 3.7, 1.85], "Al21": [3.0, 0.57, 2.65], "Al25": [1.77, 8.88, 3.39], "Al26": [1.08, 4.64, 2.34], "Al27": [8.05, 8.24, 9.26], "Al29": [7.93, 6.08, 1.6], "Al30": [0.13, 5.92, 4.94], "Al31": [4.44, 8.71, 2.25], "Al32": [7.63, 0.18, 2.18], "Al33": [0.41, 9.88, 10.5], "Al34": [9.96, 4.75, 7.56], "Al35": [4.82, 3.83, 5.53], "Al40": [5.49, 7.01, 0.04], "Al41": [7.05, 4.32, 7.89], "Al43": [0.62, 2.09, 8.14], "O44": [4.6, 5.35, 4.64], "O45": [7.14, 8.19, 5.06], "O46": [6.43, 8.61, 9.84], "O47": [0.69, 9.88, 4.45], "O48": [7.07, 5.82, 7.05], "O50": [0.48, 3.07, 1.95], "O51": [8.91, 2.3, 10.28], "O52": [8.69, 4.36, 8.68], "O53": [5.79, 9.75, 2.07], "O56": [8.08, 3.05, 3.96], "O62": [8.29, 6.76, 10.09], "O64": [0.82, 3.64, 7.34], "O65": [8.41, 4.4, 1.1], "O68": [5.62, 4.09, 2.5], "O70": [0.54, 7.85, -0.23], "O72": [1.9, 5.66, 5.25], "O73": [5.2, 2.51, 4.42], "O74": [4.38, 7.2, 3.15], "O75": [9.22, 1.09, 2.61], "O77": [3.2, 9.82, 2.8], "O81": [4.23, 8.23, 0.53], "O84": [8.15, 9.71, 3.49], "O85": [2.52, 8.45, 5.12], "O86": [6.16, 6.35, 1.44], "O87": [0.42, 5.66, 1.15], "O88": [1.85, 10.27, 9.47], "O89": [9.94, 7.48, 4.62], "O90": [1.67, 7.06, 3.02], "O91": [11.25, 8.94, 1.67], "O92": [3.66, 1.88, 1.62], "O94": [10.1, 11.3, 10.57], "O96": [3.28, 9.88, 7.42], "O97": [0.38, 5.72, 9.03], "O98": [4.74, 10.67, 9.56], "O99": [1.23, 11.7, 2.51], "O102": [7.96, 8.34, 7.51], "O103": [0.89, 7.43, 7.1], "O104": [0.23, 9.88, 7.0], "O105": [7.44, 6.21, 3.44], "O107": [8.94, 9.78, 9.17], "O108": [9.1, 7.37, 2.08], "O109": [9.56, 5.16, 6.0], "P110": [7.59, 4.1, 5.18]}}]}